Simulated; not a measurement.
{"formula": "CaY2Ir2", "space_group": "P4/mbm", "property": "optical response and colour of a metal", "method": {"name": "r²SCAN", "program": "dft", "known_error": "In our tests on 21 metals, its reflectance near 633 nm missed the measured one by 4 percentage points in the median, but by 19 to 28 in copper, TiN and AuAl₂, and in an earlier test by 38 in VN."}, "notes": ["The spectrum is that of independent particles, without local fields or spin–orbit coupling. The free electrons' damping isn't calculated, but taken as 0.1 eV. The transitions between bands are smeared by 0.1 eV, and their lifetimes, which would smooth peaks and dips, are left out.", "A reflectance is a flat surface's at normal incidence, and the colour is that of its mirror reflection in daylight. They and ε are means over polarisations. The film is free-standing and has that mean ε, and the sunlight is AM1.5G. The sphere is far smaller than the wavelength, and a value for a range is a mean over photon energy. The dip is the lowest clear local minimum from 390 to 750 nm, and its place is only rough.", "The lowest plasmon is taken as the first energy at which ε₁ rises through zero with an ε₂ under 2, or under 5 if that zero is sharp. The strongest peak of energy loss can lie far higher. Over 8 eV ε₁ often grazes zero, so the plasmon can be many eV wide, and another zero could have counted. Its energy hasn't been tested against measurement."], "values": {"unscreened_plasma_energy_of_free_electrons_eV": 3.09, "least_unscreened_plasma_energy_over_polarisations_eV": 2.47, "polarisation_of_plasmon_and_onset": "along c", "lowest_plasmon_eV": 9.64, "interband_onset_eV": null, "reflectance_percent": {"450 nm": 50, "550 nm": 48, "633 nm": 55, "650 nm": 56}, "permittivity_at_633_nm": {"ε1": -2.1, "ε2": 19}, "dip_in_reflectance": {"wavelength_nm": 520, "reflectance_percent": 46}, "interband_ε2": {"0.5 eV": 59, "0.75 eV": 49, "1 eV": 33, "1.25 eV": 28, "1.5 eV": 24, "2 eV": 19, "3 eV": 15, "5 eV": 7.5}, "plasmonic_quality_−ε1/ε2_at_633_nm": 0.11, "colour_CIELAB": {"L*": 76, "a*": 6, "b*": 1, "C*": 6}, "sunlight_absorbed_by_an_opaque_piece_percent": 43, "daylight_through_a_10_nm_film_percent": 28, "width_of_hyperbolic_range_eV": 0.0, "absorption_of_a_small_sphere_in_water_um2_per_um3": {"400 to 700 nm": 15, "700 to 1350 nm": 5.2}, "mean_interband_ε2_from_800_to_2500_nm": 37}, "structure": {"cell": {"a": 7.85, "c": 3.693}, "sites": [["Ca", "2a", 0, 0, 0], ["Y", "4h", 0.152, 0.652, 0.5], ["Ir", "4g", 0.3586, 0.8586, 0]], "relaxed_in": "r²SCAN", "starting_structure": "a calculated one from the Alexandria database"}, "ground_state": {"method": "r²SCAN", "program": "dft", "energy_above_hull_meV_per_atom": 80, "magnetic_order": "none"}, "notes_on_the_results": {"notes": ["The free electrons' plasma energy is 3.09 eV (2.5 across c and 4.0 along c). The plasmon is given for light polarised along c, where the crystal conducts best. That polarisation's ε₁ first rises through zero at 1.54 eV, but with an ε₂ of 22 that is too damped to count as a plasmon. The lowest zero that is sharp, or has little loss, is the plasmon at 9.64 eV.", "For light polarised along c, the ε₂ of the transitions between bands is already over 1 at 0.3 eV, the lowest energy that is looked at, so no onset is given. A clear window, in which it stays under 1 just above the plasmon, is looked for only where the plasmon lies under 5 eV.", "At 633 nm, depending on the polarisation, it reflects 53% across c and 59% along c, a contrast of 6 points.", "The absorption of a small sphere of it in water has no strong, clear peak between 0.5 and 5 eV, but rises to 72 μm² per μm³ by 5 eV. The sphere's plasmon needs ε₁ near −3.5 and a small ε₂.", "From 0.33 eV to 1.43 eV, ε₁ is negative for one polarisation and positive for another, and that is the widest of several such stretches. But to count as hyperbolic it has to be larger in size than ε₂ in both, and no such range is 0.05 eV wide. Within that stretch it comes nearest at 0.54 eV, where ε is 13 + 56i across c and −33 + 77i along c."]}, "run_times": {"this_property": ["r²SCAN single point with independent-particle optics (10 atoms, 252 k-points, 63-point k-mesh for the optics, 183 bands, k·p interpolation between the k-points): 90 s on 4 vCPUs (AMD EPYC)."]}}